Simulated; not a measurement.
{"formula": "K2MnPO3F4", "space_group": "P2_1/c", "property": "magnetic ground state among collinear orders", "method": {"name": "r²SCAN+U (U = 1.7 eV on Mn)", "program": "dft", "known_error": "On oxides and halides with a U in our tests, it told rightly whether a magnet has a net moment or is an antiferromagnet in 158 of 184, missed measured ordered moments by 0.3 μB on average, and gave an order to 10 of 11 that really have none. Its competing phases and elements may have used any of our builds. Put on one zero, their energies agreed within 0.13 meV per atom in nine of ten, but about one magnetic run in fifty ended in another state."}, "notes": ["The moments are spins alone, and a site's is that within a sphere whose radius is about 0.4 of its atom's shortest bond.", "A label such as Mn1 counts that element's sites, in the structure's order.", "In our tests on five chlorides and bromides, the gap in r²SCAN with a U was up to 1.5 eV too narrow. We have tested no fluoride, whose gap may be several eV too narrow."], "caution": "Some of these results are doubtful; see the notes after them.", "structure": {"cell": {"a": 6.78, "b": 7.499, "c": 13.894, "beta": 104.52}, "sites": [["K", "4e", 0.1038, 0.3405, 0.2538], ["K", "4e", 0.4897, 0.251, 0.558], ["Mn", "2a", 0, 0, 0], ["Mn", "2c", 0, 0, 0.5], ["P", "4e", 0.2911, 0.7393, 0.154], ["O", "4e", 0.1468, 0.6026, 0.6259], ["O", "4e", 0.2675, 0.5997, 0.0715], ["O", "4e", 0.3015, 0.6721, 0.2557], ["F", "4e", 0.1134, 0.0558, 0.3964], ["F", "4e", 0.0943, 0.254, 0.0667], ["F", "4e", 0.2332, 0.5026, 0.4546], ["F", "4e", 0.4917, 0.1809, 0.8463]], "relaxed_in": "r²SCAN+U (U = 1.7 eV on Mn)", "starting_structure": "a measured one from the Crystallography Open Database"}, "values": {"magnetic_order": "antiferromagnetic", "kind_of_order_is_decided_in_this_method": true, "net_moment_μB_per_formula_unit": 0.0, "site_moments_μB": {"Mn1": [3.28, -3.28], "Mn2": [3.27, -3.27]}, "list_of_orders": [{"order": "the ground state's order (spins opposed in all of the Mn1–Mn2 pairs at 3.75 Å, none of the Mn1–Mn1 pairs at 6.78 Å and none of the Mn1–Mn2 pairs at 6.95 Å)", "energy_meV_per_magnetic_atom": -16.2}, {"order": "spins opposed in all of the Mn1–Mn2 pairs at 3.75 Å, none of the Mn1–Mn1 pairs at 6.78 Å and half of the Mn1–Mn2 pairs at 6.95 Å", "energy_meV_per_magnetic_atom": -16.2}, {"order": "spins opposed in all of the Mn1–Mn2 pairs at 3.75 Å, all of the Mn1–Mn1 pairs at 6.78 Å and half of the Mn1–Mn2 pairs at 6.95 Å", "energy_meV_per_magnetic_atom": -16.2}, {"order": "parallel spins", "energy_meV_per_magnetic_atom": 0}]}, "ground_state": {"method": "r²SCAN+U", "program": "dft", "energy_above_hull_meV_per_atom": 0}, "notes_on_the_results": {"notes": ["By their coarse meshes of k-points, the list's energies can be several meV off.", "The crystal's relaxation moved far from the starting structure.", "Spins are opposed in all of the Mn1–Mn2 pairs at 3.75 Å. The spins form alternating (010) layers, 3.7 Å apart.", "This is the lowest state found from 24 collinear starts. The list's distances and energies, per Mn, are from rougher runs with fewer k-points, on the structure relaxed from parallel spins. With the full k-points, and relaxed only where that promised a gain, this state lies 16.2 meV per Mn below parallel spins. Relaxing this order promised next to no gain, so its structure is the one to which the parallel start relaxed. The list leaves out further states, from −16.2 up.", "The electrons with a U may settle in several states, and this is the lowest that a search found in this cell."]}}